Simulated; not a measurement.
{"formula": "NiTi4S8", "space_group": "C2/m", "property": "surface energy and work function", "of": {"face": "(1 0 0)", "terminations": ["2 S, with Ti at 0.28 Å beneath it as cut", "S, with S at 0.09 Å and NiTi2 at 0.37 Å beneath it as cut"]}, "method": {"name": "r²SCAN on a slab", "program": "dft", "known_error": "In our r²SCAN tests on four faces of Fe and Ni, work functions were 0.25 to 1.0 eV too low, and Fe's mean surface energy matched measurement; other magnets' are untested."}, "notes": ["The slab was started in the crystal's magnetic order, and no other was tried at the face.", "The surface stress is rough: in our test on one face of a metal, it went from 0.8 to 1.9 N/m with the mesh and the thickness.", "The moments are sizes, for each element's outermost atoms, however deep those lie. Each is within a sphere whose radius is about 0.4 of its atom's shortest bond, so a change in that bond at the face changes the value by that alone.", "The cut breaks 7.2 Ti–S (2.39 to 2.45 Å), 3.6 Ni–S (2.40 Å) and 1.8 Ni–Ti (2.95 Å) bonds per nm², for the two new faces together.", "The slab's two sides differ, so its energy and stress are their means, and any pair of numbers is in the order of the terminations.", "The slab is bare and stoichiometric. A learned potential (PET-OMat) chose its cut and starting positions, from which r²SCAN relaxed it, with its middle held. A reconstruction may have been missed, and no other thickness was tried.", "The remaining notes are on the crystal's structure and ground state.", "Without a U, r²SCAN can turn an insulating sulfide or selenide with moments into a metal, as r²SCAN did GaV₄S₈ in our tests, though most such metals had no gap in HSE06 either.", "r²SCAN can give a metal moments that are too large, or that the real one lacks, and can choose the wrong order."], "caution": "Some of these results are doubtful; see the notes after them.", "structure": {"cell": {"a": 11.407, "b": 6.83, "c": 8.161, "beta": 133.81}, "sites": [["Ni", "2a", 0, 0, 0], ["Ti", "4h", 0, 0.2586, 0.5], ["Ti", "4i", 0.2599, 0, 0.0029], ["S", "4i", 0.0334, 0, 0.3257], ["S", "4i", 0.4551, 0, 0.6643], ["S", "8j", 0.2067, 0.2446, 0.1669]], "relaxed_in": "r²SCAN", "starting_structure": "a calculated one from the Materials Project", "slab": {"atoms": 78, "thickness_A": 12.3, "surface_cell": {"a": 6.83, "b": 16.32, "gamma": 90.0}}}, "values": {"mean_surface_energy_J_per_m2": 0.4, "work_function_eV": [5.21, 5.31], "mean_tensile_surface_stress_averaged_over_directions_N_per_m": -0.2, "outer_atoms_move_out_from_slab_middle_A": [{"S": -0.05}, {"S": -0.03}], "moment_within_spheres_of_topmost_atoms_μB": [{"Ni": 1.08}, {"Ni": 0.06}], "their_moment_within_spheres_in_the_crystal_μB": [{"Ni": 0.98}, {"Ni": 0.98}]}, "ground_state": {"method": "r²SCAN", "program": "dft", "energy_above_hull_meV_per_atom": 0, "magnetic_order": "antiferromagnetic"}, "notes_on_the_results": {"notes": ["Relaxing forms new Ni–S bonds of 2.16 Å in place of severed ones.", "It moves Ni atoms by up to 2.0 Å, so the values are of a face that has rearranged, and may no longer end as it was cut.", "Another cut of this face gives 0.45 J/m²."]}, "run_times": {"this_property": ["The learned potential PET-OMat, first guess at the structure, which DFT may not use (26 atoms): 11 s on 4 vCPUs (AMD EPYC).", "The learned potential PET-OMat, screening and relaxations of candidate slabs, 4 runs: from 1.8 min (at most 96 atoms, 1 face) to 3.9 min (at most 96 atoms, 6 faces) on 16 vCPUs, summing to 11 min.", "r²SCAN relaxation in a fixed cell, 5 runs (spin-polarised, cell with vacuum): from 85 s (26 atoms, 36 k-points, 6 steps) to 8.4 min (78 atoms, 18 k-points, 6 steps) on 16 vCPUs (AMD EPYC), summing to 25 min.", "r²SCAN single point, 7 runs (spin-polarised): from 1.7 min (26 atoms, 81 k-points, cell with vacuum) to 4.3 min (52 atoms, 40 k-points, cell with vacuum) on 16 vCPUs (AMD EPYC), summing to 21 min.", "r²SCAN single point (78 atoms, 32 k-points, spin-polarised, cell with vacuum): 5.8 min on 32 vCPUs (AMD EPYC).", "Together these used 18 vCPU-hours.", "These runs were for 5 cuts of its faces together."]}}